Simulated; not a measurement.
{"formula": "HfOS", "space_group": "P2_13", "property": "point defect", "of": {"defect": "interstitial Hf"}, "method": {"name": "HSE06 supercell at one k-point, with the atoms held where r²SCAN left them after a search in PBEsol, and corrected for its size", "program": "VASP 6.6.1, with our DFT code for the band gap and the permittivities, and pydefect 0.10.1 for the correction", "known_error": "This sort of defect wasn't checked systematically, but donors' levels deeper than 0.1 eV were 0.3 eV from measured ones on average, and anion vacancies' 0.5 eV."}, "notes": ["Where Hf has a partly filled d or f shell, its levels are less sure, since its structures and spins are r²SCAN's, and a hybrid too can misplace such a shell.", "Each charge's spin was chosen in PBEsol, at a k-point that splits degenerate levels, so a higher one may be the true one. Only its likeliest places were calculated, so a lower one may have been missed. Only the nearest neighbours are listed, so longer bonds may be left out.", "The remaining notes are on the crystal's structure and ground state.", "The gap in r²SCAN is typically 20 to 30% too narrow, by our tests.", "With spin–orbit coupling a gap in r²SCAN is usually too narrow, so it needn't be nearer the real one than the gap without."], "caution": "Some of these results are doubtful; see the notes after them.", "values": {"host_band_gap_eV": 4.01, "stable_charges": [4, 3, 2, 1, 0], "transition_levels": [{"charges": "+4/+3", "above_valence_band_eV": 1.13, "below_conduction_band_eV": 2.88}, {"charges": "+3/+2", "above_valence_band_eV": 2.03, "below_conduction_band_eV": 1.99}, {"charges": "+2/+1", "above_valence_band_eV": 2.97, "below_conduction_band_eV": 1.05}, {"charges": "+1/0", "above_valence_band_eV": 3.31, "below_conduction_band_eV": 0.7}]}, "structure": {"cell": {"a": 5.681}, "sites": [["Hf", "4a", 0.32, 0.32, 0.32], ["O", "4a", 0.9048, 0.9048, 0.9048], ["S", "4a", 0.5812, 0.5812, 0.5812]], "relaxed_in": "r²SCAN", "starting_structure": "a calculated one from the Materials Project"}, "ground_state": {"method": "r²SCAN", "program": "our DFT code", "energy_above_hull_meV_per_atom": 0, "magnetic_order": "none"}, "notes_on_the_results": {"notes": ["Charges from +4 to −4 were calculated, in a supercell of 48 atoms whose images lie 9.8 Å apart. There, at one mean-value k-point, away from Γ, VASP relaxed 24 defect structures with PBEsol, and then, with r²SCAN, the best at each charge that the defect held. A relaxation stops, often at its first step in the second functional, once it is predicted to gain under 4 meV more in the first or 8 meV in the second, and that gain is counted. One that runs out of steps may have up to 50 meV left. The size correction (after Kumagai and Oba) uses a static permittivity of 15.4.", "VASP then ran HSE06 on nine of the defect's structures and on the perfect cell, with the atoms held. Those are the states that were stable in r²SCAN or might become so, and the hybrid hasn't tested any other charge. The valence-band top is the perfect cell's highest level, moved by r²SCAN's step from its k-point to the true top, and the gap of 4.0 eV is HSE06's by our DFT code. These values leave out spin–orbit coupling, which narrows the ground state's gap by 0.11 eV.", "As the Fermi level rises through the gap, the defect's charge goes from +4 to +3, then +2, then +1, then 0. (+4/+3) lies 1.13 eV above the valence-band top and 2.88 eV below the conduction-band bottom. (+3/+2) lies 2.03 eV above the valence-band top and 1.99 eV below the conduction-band bottom. (+2/+1) lies 2.97 eV above the valence-band top and 1.05 eV below the conduction-band bottom. (+1/0) lies 3.31 eV above the valence-band top and 0.70 eV below the conduction-band bottom. No negative state was found to be stable in the gap (though the crossing (0/−2) lies only 0.04 eV inside the conduction band).", "Counting from the valence-band top, the study from r²SCAN's energies, in the same gap, has (+4/+3) at 1.10 eV; (+3/+2) at 1.99 eV; (+2/+1) at 2.89 eV; (+1/0) at 3.22 eV; (0/−3) at 3.98 eV. Not all of that study's levels are settled.", "At a charge of +4, it has 2 O at 1.92 to 2.08 Å and 3 S at 2.31 to 2.54 Å, and one Hf atom has moved 1.5 Å away from it. At a charge of +3, with one unpaired electron and 83% of the atoms' spin on two Hf, it has 2 O at 1.93 to 2.12 Å and 3 S at 2.33 to 2.58 Å, and one Hf atom has moved 1.4 Å away from it. At a charge of +2, it has 3 O at 2.12 to 2.37 Å and 3 S at 2.29 to 2.68 Å. At a charge of +1, with one unpaired electron and 68% of the atoms' spin on two Hf, it has 3 O at 2.14 to 2.39 Å and 3 S at 2.32 to 2.67 Å, and one Hf atom has moved 0.7 Å away from it. At a charge of 0, it has 3 O at 2.16 to 2.40 Å and 3 S at 2.34 to 2.69 Å.", "HSE06 often makes so wide a gap too narrow, by a few tenths of an eV or, in the widest, by over 2 eV, so levels may lie further from one edge or both than is given, and one just inside the true gap may be missed.", "The remaining notes are on the crystal's structure and ground state.", "Learned potentials relaxed some other structures of this formula and put them higher, and DFT didn't calculate them, so one may still be lower."]}, "run_times": {"this_property": ["Our DFT code, r²SCAN single point (12 atoms, 54 k-points): 14 s on 4 vCPUs (Intel Xeon).", "Our DFT code, HSE06 single point with band energies (12 atoms, 32 k-points, bands at 2 k-points): 25 s on 16 vCPUs (AMD EPYC).", "Our DFT code, r²SCAN single point with band energies (12 atoms, 5×5×5 k-mesh, bands at 4 k-points): 9 s on 4 vCPUs (AMD EPYC).", "Our DFT code, r²SCAN DFPT Γ-point phonons, permittivity and Born charges with their ground state (12 atoms, 54 k-points, further k-points of its own for the field's response): 19 s on 16 vCPUs (AMD EPYC).", "pydefect, finite-size charge corrections, 37 runs: 1 to 4 s each on 4 vCPUs, summing to 93 s.", "Its runs, timed or not, include those on the perfect crystal, and the semilocal search for the defect's structures."]}}